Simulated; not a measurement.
{"formula": "La2Ag4Al5", "space_group": "Immm", "property": "Bader charges", "method": {"name": "r²SCAN, with Bader's analysis of the density", "program": "our DFT code", "known_error": "In our tests on over 100 crystals, our DFT code's and VASP's mean charges of an element differed by 0.01 e in the median, and by about 0.3 e at most, in perchlorates, where our DFT code's match a calculation with all the electrons."}, "notes": ["Sites are numbered by element in the order of the structure's list, and are given only where an element's atoms differ by 0.05 e or more.", "A Bader charge is not an oxidation state: in a salt it's usually smaller, and in an alloy it also counts how the atoms share the space.", "Our own script averages the atoms' charges, and gives any maximum of the density on a bond between two like atoms of a non-metal or metalloid to those atoms.", "Electrons between the atoms, as in an electride, count as an atom's unless the density has a maximum there."], "structure": {"cell": {"a": 5.506, "b": 8.848, "c": 9.576}, "sites": [["La", "4g", 0, 0.236, 0], ["Ag", "8l", 0, 0.2444, 0.3338], ["Al", "2b", 0, 0.5, 0.5], ["Al", "8m", 0.2508, 0, 0.2549]], "relaxed_in": "r²SCAN", "starting_structure": "a calculated one from the Alexandria database"}, "values": {"mean_charges_e": {"La": 1.45, "Ag": -1.19, "Al": 0.37}, "charges_of_unlike_sites_e": {"Al1": 0.07, "Al2": 0.45}, "mean_basin_volumes_Å3": {"La": 23.2, "Ag": 24.9, "Al": 17.5}}, "ground_state": {"method": "r²SCAN", "program": "our DFT code", "energy_above_hull_meV_per_atom": 74, "magnetic_order": "none"}, "run_times": {"this_property": ["Our DFT code, r²SCAN single point with Bader charges (11 atoms, 384 k-points): 37 s on 4 vCPUs (AMD EPYC)."]}}